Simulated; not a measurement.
{"formula": "Ba2RhIn", "space_group": "Cm", "property": "relaxed structure and formation energy", "method": {"name": "r²SCAN+rVV10", "program": "dft", "known_error": "On layered crystals in our tests, it missed measured formation enthalpies by 0.08 eV per atom and volumes by 1.9% on average. Its competing phases and elements may have used one too. Put on one zero, their energies agreed within 0.13 meV per atom in nine of ten, but about one magnetic run in fifty ended in another state."}, "notes": ["A learned potential took the relaxation's first steps, and DFT finished it. No distortion of lower symmetry was looked for, except any that an order of spins or orbitals brings, so the crystal may be unstable against one.", "The hull is built from a list of measured and predicted phases of these elements, in the same method. Most of those were relaxed by a learned potential and then loosely by DFT, which in a few left the potential's cell as it was.", "In our tests the cohesive energies of 22 transition metals missed by 0.4 eV per atom on average, and a compound carries its elements' errors in proportion.", "The states at the Fermi level are averaged over about 0.1 eV.", "A label such as Ba1 counts that element's sites, in the structure's order.", "The formation energy is relative to bcc Ba, fcc Rh and fcc In.", "Our list of phases has no other structure of this formula, so none was compared."], "caution": "Some of these results are doubtful; see the notes after them.", "structure": {"cell": {"a": 8.81, "b": 4.237, "c": 8.788, "beta": 107.06}, "sites": [["Ba", "2a", 0, 0, 0], ["Ba", "2a", 0.1517, 0, 0.518], ["Rh", "2a", 0.4677, 0, 0.2589], ["In", "2a", 0.7741, 0, 0.2589]], "relaxed_in": "r²SCAN+rVV10", "before_relaxation": {"source": "a calculated one from the Alexandria database", "space_group": "Cm", "cell": {"a": 8.805, "b": 4.367, "c": 8.852, "beta": 106.84}, "sites": [["Ba", "2a", 0, 0, 0], ["Ba", "2a", 0.1494, 0, 0.5164], ["Rh", "2a", 0.4575, 0, 0.2571], ["In", "2a", 0.7681, 0, 0.2584]]}}, "values": {"formation_energy_eV_per_atom": -0.375, "energy_above_hull_meV_per_atom": 47, "cohesive_energy_eV_per_atom": 3.61, "band_gap_eV": 0.0, "states_at_fermi_level_per_eV_per_atom": 0.96, "unenhanced_sommerfeld_coefficient_mJ_per_K2_per_mol_of_atoms": 2.26, "density_g_per_cm3": 5.21, "volume_Å3_per_atom": 39.2, "magnetic_order": "ferromagnetic", "kind_of_order_is_decided_in_this_method": false, "net_moment_μB_per_formula_unit": 0.45, "dimensions_of_bonding": 2, "is_polar": true, "nearest_neighbours_Å": {"Rh–In": 2.7, "Ba–Rh": 3.18}, "neighbours": {"Ba1": "2 Rh at 3.18 Å and 3 In (1 at 3.43 and 2 at 3.50 Å)", "Ba2": "2 Rh at 3.18 Å and 3 In (1 at 3.44 and 2 at 3.50 Å)", "Rh": "3 In (1 at 2.70 and 2 at 2.72 Å) and 4 Ba at 3.18 Å", "In": "3 Rh (1 at 2.70 and 2 at 2.72 Å) and 6 Ba (1 at 3.43, 1 at 3.44 and 4 at 3.50 Å)"}, "lowest_mixture_of_other_formulas": [{"formula": "Ba2Rh2In", "space_group": "C2/c", "share_of_atoms": 0.625, "formation_energy_eV_per_atom": -0.409, "structure_is_from": "OQMD"}, {"formula": "Ba28In11", "space_group": "Imm2", "share_of_atoms": 0.287, "formation_energy_eV_per_atom": -0.398, "structure_is_by_analogy": true}, {"formula": "BaIn", "space_group": "Cmcm", "share_of_atoms": 0.088, "formation_energy_eV_per_atom": -0.594, "structure_is_from": "the Materials Project"}], "energy_above_that_mixture_meV_per_atom": 47}, "notes_on_the_results": {"notes": ["The strongest bonds, judged by their lengths, form layers, and the shortest contact between those is Ba–Ba at 4.80 Å.", "The relaxed crystal is itself among the listed phases, one from Alexandria.", "The magnetic order is undecided, since no order with opposed spins was tried. DFT often gives a metal weak moments that the real one lacks, so this one's may not be real."]}, "run_times": {"relaxation_and_ground_state": ["The learned potential PET-MAD, first guess at the structure, which DFT may not use (4 atoms): 10 s on 4 vCPUs (Intel Xeon).", "r²SCAN+rVV10 single point, 5 runs (4 atoms): from 18 s (240 k-points, light settings) to 1.8 min (240 k-points, spin-polarised, light settings) on 4 vCPUs (AMD EPYC), summing to 5.3 min.", "r²SCAN+rVV10 relaxation, 4 runs (4 atoms): from 18 s (288 k-points, 7 steps) to 4.2 min (1,512 k-points, spin-polarised, 6 steps) on 16 vCPUs (AMD EPYC), summing to 6.7 min.", "r²SCAN+rVV10 single point with band energies (4 atoms, 1,512 k-points, bands at 432 k-points, spin-polarised): 3.6 min on 16 vCPUs (Intel Xeon).", "Together these used 3.1 vCPU-hours."]}}